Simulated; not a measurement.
{"formula": "In2Se3", "space_group": "Imm2", "property": "point defect", "of": {"defect": "N on Se's site", "site": ["Se", "4d", 0, 0.3473, 0.2102]}, "method": {"name": "r²SCAN+rVV10 supercell at one k-point, searched from several starting structures in PBEsol, corrected for its size, and set against HSE06's band edges", "program": "VASP 6.6.1, with our DFT code for the band edges and the permittivity, and pydefect 0.10.1 for the correction", "known_error": "Twenty-four acceptors' levels were 0.26 eV from measured ones on average, and mostly too deep; formation energies were 0.5 eV off for Schottky and Frenkel pairs, nearly all in halides, and a like calculation of neutral oxygen vacancies was 0.8 eV off."}, "notes": ["Only the nearest neighbours are listed, so longer bonds may be left out."], "caution": "Some of these results are doubtful; see the notes after them.", "structure": {"cell": {"a": 4.084, "b": 12.31, "c": 5.777}, "sites": [["In", "4d", 0, 0.1584, 0], ["Se", "2a", 0, 0, 0.2767], ["Se", "4d", 0, 0.3473, 0.2102]], "relaxed_in": "r²SCAN+rVV10", "starting_structure": "a guess, made by putting other elements into another crystal's structure, and relaxing or resizing it with learned potentials"}, "values": {"stable_charges": null, "transition_levels": null, "formation_energy_with_fermi_level_at_valence_band_top_eV": null, "formation_energy_with_fermi_level_in_mid_gap_eV": null}, "ground_state": {"method": "r²SCAN+rVV10", "program": "our DFT code", "energy_above_hull_meV_per_atom": 14, "magnetic_order": "none"}, "notes_on_the_results": {"notes": ["Charges from +1 to −1 were calculated, in a supercell of 50 atoms whose images lie 12.3 Å apart. There, at one mean-value k-point, away from Γ, VASP relaxed nine defect structures with PBEsol, and then, with r²SCAN+rVV10, the best at each charge that the defect held. A relaxation stops, often at its first step in the second functional, once it is predicted to gain under 4 meV more in the first or 8 meV in the second, and that gain is counted. One that runs out of steps may have up to 50 meV left. The size correction (after Kumagai and Oba) uses a static permittivity of 9.5 to 16.2 by axis. Of two sites it is on the one that is lowest at a charge of −1, by 1.10 eV in PBEsol. Its other charges were started only there, and on another site its levels may differ.", "The band edges are HSE06's, by our DFT code, 1.1 eV apart. Aligned by the mean electrostatic potential, HSE06's valence-band top lies 0.32 eV below r²SCAN+rVV10's, and its conduction-band bottom 0.19 eV above r²SCAN+rVV10's, whose gap is 0.62 eV with the supercell's settings. Unless it is said below, a deep level stays put while those edges move, so its depth changes by that edge's shift.", "The defect's levels aren't settled, since at a charge of +1 the whole cell rearranged. Started from the same rearrangement, the perfect supercell gains nothing that matters in PBEsol, so the rearrangement is the defect's own, and reaches too far for this cell.", "The study goes on without counting those runs of the defect, so none of the numbers below is settled. That leaves no calculated state at a charge of +1, though one there may be stable. It may lie far lower, so any formation energy below may be far too high, and any charge beyond those that were calculated is a guess. As the Fermi level rises through the gap, the defect's charge goes from 0 to −1. (0/−1) lies 0.33 eV above the valence-band top and 0.80 eV below the conduction-band bottom: its hole traps itself on a pair of Se that were 4.01 Å apart. That comes from the closed shell's own orbital, counted from the band edge, which avoids the self-interaction that spreads such a carrier. This level moves with that edge, so HSE06's shift is no part of its depth.", "At a charge of −1, it has 3 In at 2.11 Å, where Se had 3 In at 2.64 Å, and lies 0.5 Å off the site. At a charge of 0 the defect has the trapped hole. It is shared by two Se, which close from 4.01 to 3.32 Å and hold 39% and 35% of its orbital.", "Formation energy, not settled: 2.84 eV with the Fermi level in mid-gap (3.08 eV at the valence-band top and 2.27 eV at the conduction-band bottom), under the conditions of growth that favour the defect most, with chemical potentials, counted from the elements at 0 K, of −1.03 eV for N and −0.57 eV for Se, in equilibrium with N₂ gas at 1000 K and 1 bar and solid In₁₁Se₁₆ (structure by analogy).", "At a charge of 0 the defect can capture an electron from the conduction-band bottom, which frees 0.80 eV. Its luminescence isn't settled, since its levels aren't, so these numbers are only for information. The atoms then move, by 6.2 amu^½ Å in mass-weighted distance, and give 0.46 eV to phonons, so the emission peaks at 0.34 eV. Of that relaxation, 0.09 eV is the correction for the cell's size, mostly for the ions' polarisation beyond it. The motion and its forces are only those within the cell. By the forces that set off that motion, the phonons' mean energy is 17 meV, and so the Huang–Rhys factor is 27. That makes the band 0.21 eV wide at half its height in the cold, and 0.37 eV at 300 K. The two states' parabolas cross 0.06 eV up, which is the classical barrier to capture without light. Any error in HSE06's gap passes into these energies.", "At a charge of +1 at least one starting structure didn't settle, or rearranged the whole cell, and is left out.", "These further numbers aren't settled. A state at a charge of +1 isn't counted, since the whole cell rearranged. If it is counted, then by r²SCAN+rVV10's own states, at +1 and −1, without the trapped one, the uncounted state at a charge of +1 misses being stable by 2.05 eV. A carrier in a wide orbital is counted from its band edge there, and moves with it from r²SCAN to HSE06. The energy of so spread a hole depends on the cell. At its one k-point, the perfect crystal's highest filled level lies 0.06 eV below the valence-band top.", "The remaining notes are on the crystal's structure and ground state.", "The crystal lies 14 meV per atom above another structure of this formula, one built by analogy with a form of In₂S₃, in space group I4_1/amd.", "Another structure of this formula, a measured one (COD 2106380) in space group P6_1, lies 10 meV per atom below the crystal.", "At its size, the gap in r²SCAN+rVV10 is typically 20 to 40% too narrow, by our tests, and can be under half the real one."]}, "run_times": {"this_property": ["Our DFT code, r²SCAN single point, 2 runs (5 atoms): 4 s (64 k-points) and 12 s (243 k-points) on 4 vCPUs.", "Our DFT code, r²SCAN single point with band energies, 2 runs (5 atoms, 144 k-points): 8 s (bands at 8 k-points) and 21 s (bands at 163 k-points) on 4 vCPUs.", "Our DFT code, HSE06 single point with band energies (5 atoms, 135 k-points, bands at 1 k-point): 65 s on 16 vCPUs (Intel Xeon).", "Our DFT code, r²SCAN single point with band energies (5 atoms, 135 k-points, bands at 4 k-points): 9 s on 4 vCPUs (Intel Xeon).", "Our DFT code, r²SCAN DFPT Γ-point phonons, permittivity and Born charges with their ground state (5 atoms, 243 k-points, further k-points of its own for the field's response): 67 s on 16 vCPUs (Intel Xeon).", "pydefect, finite-size charge corrections, 13 runs: 2 to 4 s each on 4 vCPUs, summing to 33 s.", "Its runs, timed or not, include those on the perfect crystal, and any on an element, but not those behind its hull of competing phases."]}}